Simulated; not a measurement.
{"formula": "NaCu3ZrTe4", "space_group": "P-43m", "property": "relaxed structure and formation energy", "method": {"name": "r²SCAN+rVV10", "program": "dft"}, "notes": ["A learned potential took the relaxation's first steps, and DFT finished it. No distortion of lower symmetry was looked for, except any that an order of spins or orbitals brings, so the crystal may be unstable against one.", "The values with spin–orbit coupling rest on a further run, with no atom moved. All the others leave it out.", "The hull is built from a list of measured and predicted phases of these elements, in the same method. Most of those were relaxed by a learned potential and then loosely by DFT, which in a few left the potential's cell as it was.", "In our tests the cohesive energies of 22 transition metals missed by 0.4 eV per atom on average, and a compound carries its elements' errors in proportion.", "The formation energy is relative to bcc Na, fcc Cu, ω-Zr (lower in r²SCAN+rVV10 than its usual form) and trigonal Te.", "Our list of phases has no other structure of this formula, so none was compared.", "r²SCAN+rVV10 puts Cu's and Ag's filled d levels too high, so such a compound's gap is typically 0.6 to 1.1 eV too narrow, and can close."], "values": {"formation_energy_eV_per_atom": -0.476, "energy_above_hull_meV_per_atom": 125, "cohesive_energy_eV_per_atom": 3.76, "band_gap_eV": 1.74, "gap_is_direct": false, "least_direct_gap_eV": 2.11, "density_g_per_cm3": 5.36, "volume_Å3_per_atom": 28.05, "magnetic_order": "none", "formation_energy_with_spin_orbit_eV_per_atom": -0.469, "band_gap_with_spin_orbit_eV": 1.68, "least_direct_gap_with_spin_orbit_eV": 2.04, "dimensions_of_bonding": 3, "is_polar": false, "nearest_neighbours_Å": {"Zr–Te": 2.67, "Cu–Te": 2.72, "Na–Te": 2.8}, "neighbours": {"Na": "4 Te at 2.80 Å [NaTe₄ tetrahedron]", "Cu": "4 Te at 2.72 Å and 2 Zr at 3.16 Å [CuTe₄ tetrahedron]", "Zr": "4 Te at 2.67 Å and 6 Cu at 3.16 Å [ZrTe₄ tetrahedron]", "Te": "1 Zr at 2.67 Å, 3 Cu at 2.72 Å and 1 Na at 2.80 Å"}, "lowest_mixture_of_other_formulas": [{"formula": "NaCuZrTe3", "space_group": "Pnma", "share_of_atoms": 0.667, "formation_energy_eV_per_atom": -0.869, "structure_is_from": "the Materials Project"}, {"formula": "Cu7Te4", "space_group": "P-3m1", "share_of_atoms": 0.306, "formation_energy_eV_per_atom": -0.071, "structure_is_from": "OQMD"}, {"formula": "Cu", "share_of_atoms": 0.028}], "energy_above_that_mixture_meV_per_atom": 125}, "structure": {"cell": {"a": 6.32}, "sites": [["Na", "1a", 0, 0, 0], ["Cu", "3c", 0, 0.5, 0.5], ["Zr", "1b", 0.5, 0.5, 0.5], ["Te", "4e", 0.256, 0.256, 0.256]], "relaxed_in": "r²SCAN+rVV10", "before_relaxation": {"source": "a calculated one from the Open Quantum Materials Database", "space_group": "P-43m", "cell": {"a": 6.377}, "sites": [["Na", "1a", 0, 0, 0], ["Cu", "3c", 0, 0.5, 0.5], ["Zr", "1b", 0.5, 0.5, 0.5], ["Te", "4e", 0.2565, 0.2565, 0.2565]]}}, "notes_on_the_results": {"notes": ["Through its 4 Te, Na shares corners with 12 Cu and 4 Zr. Through its 4 Te, Cu shares edges with 2 Zr, and corners with 4 Na and 8 Cu (Cu–Te–Cu 111°). Through its 4 Te, Zr shares edges with 6 Cu, and corners with 4 Na.", "No moments survive from a start with parallel spins.", "The band gap is indirect, from R to X. The least direct gap lies at a point near k = (0.18, 0.06, 0). Here k is in the reciprocal axes of the conventional cell."], "on_the_method": {"known_error": "On compounds with a large volume per atom in our tests, it missed measured formation enthalpies by 0.06 eV per atom and volumes by 1.7% on average. Its competing phases and elements may have used any of our builds. Put on one zero, their energies agreed within 0.13 meV per atom in nine of ten, but about one magnetic run in fifty ended in another state."}}, "run_times": {"relaxation_and_ground_state": ["The learned potential PET-MAD, first guess at the structure, which DFT may not use (9 atoms): 9 s on 4 vCPUs (AMD EPYC).", "r²SCAN+rVV10 single point, 3 runs (9 atoms): from 4 s (32 k-points) to 6 s (256 k-points) on 4 vCPUs (AMD EPYC), summing to 16 s.", "r²SCAN+rVV10 relaxation (9 atoms, 32 k-points, 5 steps): 6 s on 4 vCPUs (AMD EPYC).", "r²SCAN+rVV10 single point with band energies, 3 runs (9 atoms, 54 k-points): from 6 s (bands at 19 k-points) to 7 s (bands at 14 k-points) on 4 vCPUs (AMD EPYC), summing to 20 s.", "r²SCAN+rVV10+SOC single point with band energies (9 atoms, 32 k-points, bands at 10 k-points): 9 s on 16 vCPUs (Intel Xeon).", "Together these used 5.8 vCPU-minutes."]}}